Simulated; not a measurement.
{"formula": "Ho2CoIn8", "space_group": "P4/mmm", "property": "electron–phonon coupling and superconductivity", "method": {"name": "An attempt at harmonic phonons and their coupling to the electrons by linear response in r²SCAN, without spin–orbit coupling, and then at the isotropic Eliashberg equations, with an assumed μ* of 0.13, the conventional value (arXiv:cond-mat/9604124), which we take at the phonons' root mean square energy", "program": "our DFT code", "known_error": "In our tests on 39 superconductors it gave 0.3 to 5.5 times the measured transition temperature, and typically 1.3 times, on 20 its λ was typically 1.5 times the value inferred from experiment, and a few metals that hardly superconduct, or don't, got transitions of up to 12 K, but no crystal in those tests has 4f moments."}, "notes": ["Our DFT code relaxed the crystal again in r²SCAN, where its volume is the same. Linear response gave its harmonic phonons and their coupling to the electrons, on a mesh that stands for a supercell 12 Å wide. The electrons' smearing of 0.4 eV, with which the phonons were calculated, can hide a weak charge-density wave. For the sums over the Fermi surface, the phonons and their coupling were interpolated onto a much denser mesh.", "The 4f moments of Ho, which would break the pairs and could remove any transition, are left out.", "The remaining notes are on the crystal's structure and ground state.", "Ho is calculated as trivalent, with its 4f electrons held in the core, so their moment and levels are left out. Its PAW file is pslibrary's, regenerated with an added f projector that was set by agreement with VASP."], "caution": "Some of these results are doubtful; see the notes after them.", "values": {"electron_phonon_coupling_lambda": null, "superconducting_temperature_without_4f_moments_K": null}, "structure": {"cell": {"a": 4.549, "c": 12.038}, "sites": [["Ho", "2g", 0, 0, 0.307], ["Co", "1a", 0, 0, 0], ["In", "2e", 0, 0.5, 0.5], ["In", "2h", 0.5, 0.5, 0.3065], ["In", "4i", 0, 0.5, 0.1192]], "relaxed_in": "r²SCAN", "starting_structure": "a calculated one from the Materials Project"}, "ground_state": {"method": "r²SCAN", "program": "our DFT code", "energy_above_hull_meV_per_atom": 0, "magnetic_order_without_4f_moments": "antiferromagnetic", "kind_of_order_is_decided_in_this_method": false}, "notes_on_the_results": {"notes": ["No value is given. The ground state has moments, which a run in PBEsol didn't keep, and this calculation is of the crystal without them.", "The run's numbers follow all the same. They may be far off.", "Coupling: λ = 0.32, with 0.40 states per eV per atom at r²SCAN's Fermi level. The density of states is averaged over much less than 0.1 eV, and a mean over that range differs from it. The phonons that couple have a logarithmic mean of 11.3 meV and a root mean square of 13.2 meV, so λ⟨ω²⟩ = 55 meV². That product goes inversely as the mass of the atoms that move, so it weighs light atoms most, and compares the strength of scattering only between crystals of like masses. The highest phonon is 24.9 meV.", "Phonons under 11.8 meV give half of λ. By wavevector, the 47% of the zone that couples most strongly gives half. The three lowest of the 33 branches give 13%. By the atoms that move, Ho gives 0.06, Co gives 0.02 and In gives 0.23.", "Transition: the isotropic Eliashberg equations give none down to 0.1 K with an assumed repulsion of μ* = 0.13, or even 0.10.", "The coupling makes the electrons 1 + λ = 1.32 times as heavy, and with that their heat capacity over the temperature is γ = 13.68 mJ/(mol K²) per formula unit. The bands alone give a plasma energy of E = 4.7 eV and a Fermi speed of v = 0.69 × 10⁶ m/s, in the mean over directions. With no isotropic transition, no gap, penetration depth or coherence length is given.", "With an eighth of the points on the mesh for the Fermi surface, λ comes out within 1%. The density of states on the mesh for the Fermi surface is 4% above the converged one, so λ is probably about as much too high. The figure that is given for the states at the Fermi level is the converged one, and not the mesh's. The phonons' own mesh wasn't refined. The phonons were calculated directly at none of the wavevectors that would double the primitive cell, so an instability there could be missed.", "The remaining notes are on the crystal's structure and ground state.", "The magnetic order is undecided, since the lowest states are too close to rank with confidence. Only some starts reach its moments, and DFT often gives such a metal moments that the real one lacks, so this one's may not be real. In the real crystal, ordered 4f spins can induce such weak moments, and set their order."]}, "run_times": {"this_property": ["Our DFT code, r²SCAN single point, 2 runs (11 atoms): 6 s (36 k-points) and 28 s (384 k-points) on 4 vCPUs.", "Our DFT code, r²SCAN relaxation (11 atoms, 144 k-points, 2 steps): 8 s on 16 vCPUs (AMD EPYC).", "Our DFT code, r²SCAN DFPT electron–phonon coupling with its ground state, Boltzmann resistivity and Eliashberg equations (11 atoms, 243 k-points, 9-point q-mesh, 4,608-point fine k- and q-mesh): 34 min on 60 vCPUs (Intel Xeon).", "Together these used 34 vCPU-hours."]}}